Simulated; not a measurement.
{"formula": "SrMg5Si3", "space_group": "Cmcm", "property": "orbital make-up of the electronic states", "method": {"name": "r²SCAN, with Löwdin's projections of the states", "program": "our DFT code", "known_error": "In our tests on 61 crystals, our DFT code and VASP agreed within 0.05 eV on a centre and 1 point on a share nine times in ten, but another choice of orbitals often changes a share by 10 to 60% of itself, and typically moves a centre by 0.1 eV, or by 0.3 for an early metal's d and 0.7 for a metal's p."}, "notes": ["Our DFT code projects the states on free atoms' orbitals, made orthogonal by Löwdin's method, and our own script averages over energy, so counts and shares are approximate.", "A shell's centre is the mean energy of the middle 80% of its filled states, over all its element's atoms, and its marks are the means around their 10% and 90% points. Its count includes its share of the bonds, so a formally empty shell has one too.", "Energies are from the Fermi level, and states are counted down to −17 eV. A shell may have gaps between its marks, so its centre is a mean and needn't be a level. Weight in a distant band can pull a mark far out, and the centre too.", "Densities of states are of both spins, and are converged to about 5%, except beside narrow peaks and in dips. Those at the Fermi level are averaged over about 0.1 eV, so beside a steep edge they take in its tail.", "The rest of the states lies in shells that aren't named, such as most elements' outer s, or in no orbital, as between the atoms. Most metals' empty p shells aren't projected on, so their neighbours' counts and shares take in part of that weight.", "The empty d shell of Sr is projected on for the shares, and not for the counts.", "The d shell of Sr is wide enough to take in part of the neighbours' states, so its weight at the Fermi level can be too high."], "caution": "The crystal's structure or ground state is in some doubt; see the notes after the results.", "values": {"filled_shells": {"Si 3p": {"electrons_per_atom": 4.5, "centre_eV": -2.22, "lower_mark_eV": -4.3, "upper_mark_eV": -0.7}}, "states_at_the_fermi_level_per_eV_per_atom": 0.04, "mean_states_per_eV_per_atom_in_ranges_from_the_fermi_level": {"−1.5 to 0 eV": 0.39, "−0.3 to 0 eV": 0.091, "0 to 0.3 eV": 0.031, "0 to 1.5 eV": 0.24}, "shares_at_the_fermi_level_percent": {"Si 3p": 65, "Sr 4d": 7, "the rest": 28}, "states_at_the_fermi_level_per_eV_per_atom_of_its_element": {"Sr 4d": 0.024, "Si 3p": 0.078}}, "structure": {"cell": {"a": 4.392, "b": 14.542, "c": 12.756}, "sites": [["Sr", "4c", 0, 0.1438, 0.25], ["Mg", "4a", 0, 0, 0], ["Mg", "8f", 0, 0.1943, 0.5648], ["Mg", "8f", 0, 0.4494, 0.1394], ["Si", "4c", 0, 0.9066, 0.25], ["Si", "8f", 0, 0.3765, 0.5541]], "relaxed_in": "r²SCAN", "starting_structure": "a calculated one from the Alexandria database"}, "ground_state": {"method": "r²SCAN", "program": "our DFT code", "energy_above_hull_meV_per_atom": 65, "magnetic_order": "none"}, "notes_on_the_results": {"notes": ["Within 1.5 eV of the Fermi level the density of states, per eV and atom and averaged over about 0.1 eV, is highest (0.58) at −1.45 eV. Within 1.5 eV of the Fermi level it is lowest (0.027) at +0.10 eV.", "The remaining notes are on the crystal's structure and ground state.", "The ground state's bands, in r²SCAN, touch or overlap only slightly, and that functional can close a real gap."]}, "run_times": {"this_property": ["Our DFT code, r²SCAN single point with density of states, 2 runs (18 atoms, 243 k-points, 1,536-point k-mesh for the density of states): 64 to 79 s each on 16 vCPUs.", "Of these, the runs added for the analysis of the shells (methods run: r²SCAN) used 17 vCPU-minutes.", "Of these, the runs added for the analysis of the Fermi level (methods run: r²SCAN) used 21 vCPU-minutes.", "A calculation may also rest on runs that weren't added for it."]}}